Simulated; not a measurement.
{"formula": "Ge4TeSe3", "space_group": "R3m", "property": "core-level shift in X-ray photoemission", "of": {"line": "Ge 3d", "reference": "germanium, in space group 227"}, "method": {"name": "r²SCAN without spin–orbit coupling, with a core electron taken out of one atom in a supercell of 32 atoms, and the valence electrons relaxed (ΔSCF). Our own script subtracts the reference crystal's result", "program": "VASP 6.6.1, with our DFT code and pydefect 0.10.1 for a charged supercell's images", "known_error": "In our tests on 31 lines of mostly covalent crystals with a gap and no oxygen or halogen, it missed the measured shifts by 0.3 eV on average, usually too high, and by about 0.9 in diamond, AlN and ZnS, while in ionic oxides most shifts were about 1 eV too high."}, "notes": ["The hole leaves the supercell charged. The screening part includes a correction of +0.08 eV for its periodic images, with the electrons' permittivity of 26.7 to 30.1 that our DFT code gives in r²SCAN.", "Counted from the valence band's top, as the known error's measurements of such crystals are too, a shift tells as much of that top as of the atom's charge. Counted from the Fermi level, as most spectra are, the line would lie higher by up to that top's real distance from the conduction band. The top is r²SCAN's, whose error differs between kinds of state, so a small shift between two crystals with unlike tops may be the functional's.", "If the valence band's top is mainly of the p states of Te, spin–orbit coupling would raise it, and the shift with it, by tenths of an eV.", "The reference is counted from its valence band's top, so the shift is higher than it would be from its Fermi level, by up to its gap. The reference's hole is corrected for its periodic images, and that is subtracted with it.", "The sites of Ge are numbered as the structure lists them, and a value without a site is the mean over its atoms.", "A positive shift is a higher binding energy than the reference's. The initial-state part is from the level's depth in the ground state, and the screening part is positive where the hole is screened less well than in the reference. Satellites, vibrations and surfaces are left out.", "The level's depth is from the crystal's own cell, and the screening part from two runs of the supercell with the same settings, with the hole and without. There the hole's atom is a species of its own, and the others may have softer PAW files.", "The reference was calculated at its measured structure.", "The remaining notes are on the crystal's structure and ground state.", "The ground state's two gaps alone don't show whether spin–orbit coupling has inverted the bands.", "With spin–orbit coupling a gap in r²SCAN+rVV10 is usually too narrow, unless the bands are inverted, so it needn't be nearer the real one than the gap without."], "caution": "The crystal's structure or ground state is in some doubt; see the notes after the results.", "structure": {"cell": {"a": 7.955, "c": 10.702}, "sites": [["Ge", "3a", 0, 0, 0], ["Ge", "9b", 0.1599, 0.8401, 0.3338], ["Te", "3a", 0, 0, 0.5296], ["Se", "9b", 0.1672, 0.8328, 0.8763]], "relaxed_in": "r²SCAN+rVV10", "starting_structure": "an ordered model of a disordered alloy, made by putting other elements into a structure from the Materials Project or the Crystallography Open Database and relaxing it with the learned potential PET-OMat"}, "values": {"binding_energy_from_the_valence_band_top_eV": 30.06, "binding_energy_shift_eV": 0.7, "initial_state_part_eV": 0.63, "screening_part_eV": 0.07, "binding_energy_from_the_valence_band_top_by_site_eV": {"Ge1": 30.32, "Ge2": 29.97}, "binding_energy_shift_by_site_eV": {"Ge1": 0.96, "Ge2": 0.61}, "initial_state_part_by_site_eV": {"Ge1": 0.85, "Ge2": 0.56}, "screening_part_by_site_eV": {"Ge1": 0.12, "Ge2": 0.05}, "counted_from": "the valence band's top", "reference_counted_from": "the valence band's top"}, "ground_state": {"method": "r²SCAN+rVV10", "program": "our DFT code", "energy_above_hull_meV_per_atom": 65, "magnetic_order": "none"}, "notes_on_the_results": {"notes": ["The remaining notes are on the crystal's structure and ground state.", "In r²SCAN+rVV10, a gap as narrow as this crystal's is often half the real one, or less."]}, "run_times": {"this_property": ["Our DFT code, r²SCAN DFPT permittivity and Born charges with their ground state (8 atoms, 196 k-points, 500-point k-mesh for the density and further k-points of its own for the field's response): 63 s on 16 vCPUs (AMD EPYC).", "Our DFT code, r²SCAN DFPT permittivity and Born charges with their ground state (2 atoms, 9×9×9 k-mesh, further k-points of its own for the field's response): 6 s on 4 vCPUs (AMD EPYC).", "pydefect, image-charge correction, 2 runs: 2 to 3 s each on 4 vCPUs (AMD EPYC).", "Its runs, timed or not, include those on its reference."]}}